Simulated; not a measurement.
{"formula": "U3Bi4", "space_group": "I-43d", "property": "a calculation that gave no result", "of": {"calculation": "small strains"}, "method": {"name": "small strains, for the crystal as relaxed in r²SCAN+rVV10", "program": "The DFT code for the ground state"}, "notes": ["The remaining notes are on the crystal's structure and ground state.", "A partly filled 5f shell has several states in r²SCAN, and a calculation can end in one that is up to 0.1 eV per atom above the lowest, with another gap and another ranking of the magnetic orders. In our tests, r²SCAN's volumes for metals with moments on uranium ran from 4% too small to 7% too large.", "DFT can miss strong correlation in the 5f bands of uranium, so the real states at the Fermi level may be quite different.", "r²SCAN+rVV10 can give a metal moments that are too large, or that the real one lacks, and can choose the wrong order."], "caution": "The crystal's structure or ground state is in some doubt; see the notes after the results.", "structure": {"cell": {"a": 9.468}, "sites": [["U", "12a", 0.375, 0, 0.25], ["Bi", "16c", 0.0783, 0.0783, 0.0783]], "relaxed_in": "r²SCAN+rVV10", "starting_structure": "a calculated one from the Materials Project"}, "ground_state": {"method": "r²SCAN+rVV10", "program": "dft", "energy_above_hull_meV_per_atom": 8, "magnetic_order": "antiferromagnetic", "kind_of_order_is_decided_in_this_method": false}, "notes_on_the_results": {"notes": ["A strained cell's electrons did not reach self-consistency.", "The remaining notes are on the crystal's structure and ground state.", "The ground state's moments on uranium are the spins alone, without the orbital moments that spin–orbit coupling brings. The real moments on uranium, and their order, may be quite different, and in many such metals they vanish.", "The magnetic order is undecided, since the lowest states are too close to rank with confidence.", "In its magnetic order, a distortion strains the crystal by up to 0.8% and shifts atoms by up to 0.03 Å, which is averaged out in the structure that is given."]}, "run_times": {"this_calculation": ["r²SCAN+rVV10 relaxation in a fixed cell for the elastic constants, with its SCF unconverged, 10 runs (14 atoms, 8×8×8 k-mesh, spin-polarised): 23 min to 1.8 h each on 16 vCPUs (AMD EPYC), summing to 7.9 h.", "r²SCAN+rVV10 relaxation in a fixed cell for the elastic constants (14 atoms, 8×8×8 k-mesh, spin-polarised, 4 steps): 61 min on 16 vCPUs (AMD EPYC).", "Together these used 143 vCPU-hours."]}}